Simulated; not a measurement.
{"formula": "LaMg2Ag4", "space_group": "I4/mmm", "property": "Bader charges", "method": {"name": "r²SCAN, with Bader's analysis of the density", "program": "our DFT code", "known_error": "In our tests on over 100 crystals, our DFT code's and VASP's mean charges of an element differed by 0.01 e in the median, and by about 0.3 e at most, in perchlorates, where our DFT code's match a calculation with all the electrons."}, "notes": ["A Bader charge is not an oxidation state: in a salt it's usually smaller, and in an alloy it also counts how the atoms share the space.", "Our own script averages the atoms' charges, and gives any maximum of the density on a bond between two like atoms of a non-metal or metalloid to those atoms.", "Electrons between the atoms, as in an electride, count as an atom's unless the density has a maximum there."], "structure": {"cell": {"a": 7.179, "c": 5.658}, "sites": [["La", "2a", 0, 0, 0], ["Mg", "4d", 0, 0.5, 0.25], ["Ag", "8h", 0.3063, 0.3063, 0]], "relaxed_in": "r²SCAN", "starting_structure": "a calculated one from the Open Quantum Materials Database"}, "values": {"mean_charges_e": {"La": 1.53, "Mg": 1.48, "Ag": -1.12}, "mean_basin_volumes_Å3": {"La": 22.9, "Mg": 7.1, "Ag": 27.2}}, "ground_state": {"method": "r²SCAN", "program": "our DFT code", "energy_above_hull_meV_per_atom": 0, "magnetic_order": "none"}, "run_times": {"this_property": ["Our DFT code, r²SCAN single point with Bader charges (7 atoms, 9×9×9 k-mesh): 21 s on 4 vCPUs (AMD EPYC)."]}}